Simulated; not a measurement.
{"material": "amorphous Ga₀.₆Si₀.₄O₁.₀₃N₀.₄₄ on GaN", "family": "amorphous insulators on GaN and silicon carbide", "design": {"channel": "GaN", "host": "Ga", "guest": "Si", "share": 0.4, "nitrogen": 0.3}, "what": "band alignment of amorphous Ga₀.₆Si₀.₄O₁.₀₃N₀.₄₄ on GaN(0001)", "method": "The line-up is the mean of 10 stacks in r²SCAN, and the insulator's edges are the median of 6 vibrating cells in dielectric-dependent PBE0. All were quenched with the learned potential PET-MAD. The channel's edges are HSE06's, with spin–orbit coupling. The code is our DFT code, but for the channel's lattice and spin–orbit shift and the permittivity, which are VASP's. The interfaces are abrupt, with no interlayer. A stack has a gap if r²SCAN gives it over 0.3 eV at its one k-point. The others are averaged in, and the barriers are unsound if they are the majority. The optical permittivity is from r²SCAN in VASP.", "check_against_measurements": {"summary": "Barriers for holes were compared with 18 photoemission values from three groups, mostly of simple oxides on GaN. A change of insulator within one group's values was 0.63 eV off, against 1.03 eV for predicting no change, but among the metal oxides alone it was hardly better than predicting no change. Barriers for electrons failed the same check (1.6 eV off, no better than no change), and oxynitrides, the interface's own dipole and the other properties are unchecked.", "properties": {"barrier for holes": {"bar": "missed, with an error in a change of 0.63 eV, where 0.5 was allowed and predicting no change gives 1.03", "least_change_taken_as_resolved": "0.65 eV"}}, "failed": {"barrier for electrons": "an error in a change of 1.63 eV, against a bar of 0.50 and 1.60 for predicting no change"}}, "known_limit": "Against 12 measured cases on GaN and SiC, ten of this method's conduction edges were within about 0.8 eV, as often high as low. MgO's was about 3 eV too low, and that of an oxide of Al and Ti 1.5 eV too high. So a change in the barrier for electrons between insulators was no better than predicting none.", "caveats": ["By our own rule, a cell is partly crystallised if its cations' strongest Bragg peak is over half a perfect crystal's. Glassy ones have 0.15 to 0.4 of it, and some lie between.", "The hybrid's gaps of these glasses can miss those of real films by about 2 eV either way. Silica's is 9.9 eV against a measured 8.9 (Afanas'ev and Stesmans, 2000), and MgO's barriers on GaN are 2.3 eV for holes and 0.1 for electrons, against a measured 1.2 and 2.8 (Supardan and colleagues, 2019)."], "against_photoemission": "This very pair wasn't compared. In the check's Ga₂O₃ on GaN, the insulator's conduction edge over the channel's valence edge is 0.38 eV below one group's measured value, and the barrier for holes is within 0.1 eV of one group's measured value. Nitrogen moves the valence edge, and this design may miss by another amount.", "percent_of_stacks_with_a_gap": 80.0, "channel_gap_ev": 3.154, "values": {"electron_barrier_ev": 1.551, "hole_barrier_ev": 0.123, "insulator_gap_ev": 4.828, "density_g_cm3": 3.767, "optical_permittivity": 3.192}, "standard_errors_of_sampling": {"electron_barrier_ev": 0.15, "hole_barrier_ev": 0.143, "insulator_gap_ev": 0.127, "density_g_cm3": 0.067, "optical_permittivity": 0.047}, "partly_crystallised_but_counted_with_the_rest": {"stacks": "0 of 10", "cells_of_the_glass": "0 of 6"}, "definitions": "The barrier for holes is the channel's valence edge less the insulator's, and that for electrons is the insulator's conduction edge less the channel's. By our own rule, the glass's valence edge passes over one filled level for every 20 anions, which in oxides usually puts it 0.2 to 0.7 eV under the highest, and with nitrogen can put it further. Its conduction edge passes over up to as many empty levels that are spread over fewer than ten atoms.", "run_times": ["r²SCAN and HSE06 on the channel's crystal in our DFT code (4 atoms): 11 s on 16 vCPUs (Intel Xeon).", "melt, quench and vibrations of the glass with PET-MAD, 6 runs (124 atoms): 1,960 to 2,865 s each on 4 vCPUs (AMD EPYC).", "r²SCAN relaxation of the glass in our DFT code, 6 runs (124 atoms): 191 to 854 s each on 16 vCPUs (AMD EPYC, Intel Xeon).", "levels of the glass in our DFT code, once with HSE06 and twice with dielectric-dependent PBE0, 6 runs (124 atoms): 602 to 802 s each on 16 vCPUs (Intel Xeon).", "melt and quench of the insulator on the channel with PET-MAD, 10 runs (312 atoms): 718 to 1,757 s each on 16 vCPUs (AMD EPYC, Intel Xeon).", "r²SCAN relaxation of the stack in our DFT code, 10 runs (402 atoms): 691 to 1,181 s each on 16 vCPUs (AMD EPYC, Intel Xeon)."]}